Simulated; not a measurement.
{"formula": "Na3LuSi2O7", "space_group": "P6_3/m", "property": "electric field gradients and quadrupole couplings", "method": {"name": "r²SCAN", "program": "dft", "known_error": "In our tests on 74 crystals, 83 quadrupole couplings of various elements lay typically 10% from the measured ones, and within 25% four times in five, though small ones can be far off."}, "notes": ["The gradients are for atoms at rest. Vzz is the tensor's principal value of largest size. A coupling is the size of eQVzz/h, for the isotope's tabulated quadrupole moment Q (Stone, IAEA, INDC(NDS)-0833, 2021). A site's number counts its element's sites in the structure's order.", "Spin–orbit coupling is left out, which can move the gradients at and beside Lu. In our tests it moved some heavy elements' by next to nothing, and Bi's in Bi₂Se₃ by over half.", "The remaining notes are on the crystal's structure and ground state.", "The gap in r²SCAN is typically 20 to 30% too narrow, by our tests."], "values": {"sites": {"Na1": {"Vzz_1e21_V_per_m2": -1.51, "asymmetry": 0.0, "Vzz_axis": "along c", "isotope": "23Na", "quadrupole_coupling_size_MHz": 3.8, "highest_NQR_line_MHz": 1.9}, "Na2": {"Vzz_1e21_V_per_m2": -0.82, "asymmetry": 0.0, "Vzz_axis": "along c", "isotope": "23Na", "quadrupole_coupling_size_MHz": 2.05, "highest_NQR_line_MHz": 1.03}, "Na3": {"Vzz_1e21_V_per_m2": 2.47, "asymmetry": 0.0, "Vzz_axis": "along c", "isotope": "23Na", "quadrupole_coupling_size_MHz": 6.2, "highest_NQR_line_MHz": 3.1}, "Na4": {"Vzz_1e21_V_per_m2": 1.47, "asymmetry": 0.18, "Vzz_axis": "at 83° to its shortest bond (to O)", "isotope": "23Na", "quadrupole_coupling_size_MHz": 3.69, "highest_NQR_line_MHz": 1.85}, "Lu1": {"Vzz_1e21_V_per_m2": -29.4, "asymmetry": 0.0, "isotope": "175Lu", "quadrupole_coupling_size_MHz": 2481, "highest_NQR_line_MHz": 532}, "Lu2": {"Vzz_1e21_V_per_m2": 2.98, "asymmetry": 0.0, "isotope": "175Lu", "quadrupole_coupling_size_MHz": 251, "highest_NQR_line_MHz": 53.8}, "Si": {"Vzz_1e21_V_per_m2": 2.68, "asymmetry": 0.31}, "O1": {"Vzz_1e21_V_per_m2": 6.64, "asymmetry": 0.49, "isotope": "17O", "quadrupole_coupling_size_MHz": 4.11, "highest_NQR_line_MHz": 1.18}, "O2": {"Vzz_1e21_V_per_m2": 4.04, "asymmetry": 0.31, "isotope": "17O", "quadrupole_coupling_size_MHz": 2.5, "highest_NQR_line_MHz": 0.736}, "O3": {"Vzz_1e21_V_per_m2": 4.42, "asymmetry": 0.09, "isotope": "17O", "quadrupole_coupling_size_MHz": 2.73, "highest_NQR_line_MHz": 0.819}, "O4": {"Vzz_1e21_V_per_m2": 4.21, "asymmetry": 0.17, "isotope": "17O", "quadrupole_coupling_size_MHz": 2.61, "highest_NQR_line_MHz": 0.778}}}, "structure": {"cell": {"a": 9.35, "c": 13.639}, "sites": [["Na", "2b", 0, 0, 0], ["Na", "2c", "1/3", "2/3", 0.25], ["Na", "2d", "2/3", "1/3", 0.25], ["Na", "12i", 0.0155, 0.3316, 0.0883], ["Lu", "2a", 0, 0, 0.25], ["Lu", "4f", "1/3", "2/3", 0.0188], ["Si", "12i", 0.0185, 0.3465, 0.6403], ["O", "6h", 0.421, 0.3203, 0.25], ["O", "12i", 0.0474, 0.8501, 0.1404], ["O", "12i", 0.1268, 0.6117, 0.1199], ["O", "12i", 0.1715, 0.4417, 0.5642]], "relaxed_in": "r²SCAN", "starting_structure": "a measured one from the Crystallography Open Database"}, "ground_state": {"method": "r²SCAN", "program": "dft", "energy_above_hull_meV_per_atom": 9, "magnetic_order": "none"}, "run_times": {"this_property": ["r²SCAN single point with electric field gradients (78 atoms, 48 k-points): 17 s on 16 vCPUs (AMD EPYC)."]}}